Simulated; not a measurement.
{"series": "Li on C's site in different crystals", "what_changes": "the host, in order of its band gap", "about": "These values are gathered from the members' own records, and the series may have further members that aren't given here. A pair of members is compared in the methods that have both. The methods disagree on it if two put it in opposite orders, each by more than any stated margin, and it's otherwise too close to tell if one is within that margin. Signs are counted likewise. A percentage is null where the mean size is within the margin. Agreement between methods doesn't show that they're right.", "quantities": [{"quantity": "the donor level, at which it stops being positive, in eV below the conduction-band bottom", "methods_and_checks": ["Each member is one guest atom in a supercell at one k-point, corrected for the cell's size, and usually by a larger cell in r²SCAN, which in narrow gaps has four. With VASP its structures were searched for in PBEsol and relaxed in r²SCAN, with rVV10 where that is named. The hybrids HSE06 and DD-RSH-CAM, in our DFT code, start mainly from those and from each other's, and r²SCAN's levels are set against HSE06's band edges, so the three aren't independent. Spin–orbit coupling is left out. Where an element has several sites, members may be on different ones. A value that isn't settled is left out, and the members' own records have further doubts. On 104 measured levels r²SCAN was 14% of the gap off on average, which passed our mark. It missed on 3d metals on a site and in Ge. On 105 measured levels HSE06 was 13% of the gap off on average, which passed our mark. It missed on 3d metals on a site, on interstitials and in Ge. On 98 measured levels DD-RSH-CAM was 16% of the gap off on average, which passed our mark. It missed on 3d metals on a site, on interstitials, in Ge, on single acceptors, on interstitial hydrogen and on 3d metals. The tests of the method as it's run here weren't blind: the calculation, and our rules for which values count, were refined after results on those cases had been seen, though nothing was fitted to them. In earlier blind tests against measurement, all three passed our mark on hydrogen and missed it on single donors, and r²SCAN passed it on 3d metals and missed it on single acceptors. A level in the gap is never negative, so the tally of signs says nothing here."], "members": [{"member": "SiC (F-43m)", "note": "It isn't settled in r²SCAN.", "HSE06": 0.05, "DD-RSH-CAM": 0.12}, {"member": "SiC (P6_3mc)", "r²SCAN": 1.06, "HSE06": 1.11, "DD-RSH-CAM": 1.16}, {"member": "C (Fd-3m)", "r²SCAN": 4.2, "HSE06": 4.38, "DD-RSH-CAM": 4.46}, {"member": "Si2CN4 (Aea2)", "note": "It isn't settled in DD-RSH-CAM. In HSE06 and DD-RSH-CAM a state came from a start with a further trapped hole, which r²SCAN wasn't given.", "r²SCAN": 2.91, "HSE06": 2.62}], "agreement": {"margin": 0.05, "all methods": {"on_each_member's_sign": {"agree": 3, "disagree": 0, "too_close_to_tell": 1}, "on_each_pair's_order": {"agree": 5, "disagree": 0}}, "DD-RSH-CAM against HSE06": {"on_each_member's_sign": {"agree": 2, "disagree": 0, "too_close_to_tell": 1}, "on_each_pair's_order": {"agree": 3, "disagree": 0}, "mean_difference": 0.0667, "mean_absolute_difference_as_percent_of_the_mean_size": 3.6, "mean_absolute_difference_in_changes_between_members_as_percent_of_their_mean_size": 0.7}, "r²SCAN against HSE06": {"on_each_member's_sign": {"agree": 3, "disagree": 0}, "on_each_pair's_order": {"agree": 3, "disagree": 0}, "mean_difference": 0.02, "mean_absolute_difference_as_percent_of_the_mean_size": 6.4, "mean_absolute_difference_in_changes_between_members_as_percent_of_their_mean_size": 14.4}}}, {"quantity": "the acceptor level, at which it turns negative, in eV above the valence-band top", "methods_and_checks": ["Each member is one guest atom in a supercell at one k-point, corrected for the cell's size, and usually by a larger cell in r²SCAN, which in narrow gaps has four. With VASP its structures were searched for in PBEsol and relaxed in r²SCAN, with rVV10 where that is named. The hybrids HSE06 and DD-RSH-CAM, in our DFT code, start mainly from those and from each other's, and r²SCAN's levels are set against HSE06's band edges, so the three aren't independent. Spin–orbit coupling is left out. Where an element has several sites, members may be on different ones. A value that isn't settled is left out, and the members' own records have further doubts. On 104 measured levels r²SCAN was 14% of the gap off on average, which passed our mark. It missed on 3d metals on a site and in Ge. On 105 measured levels HSE06 was 13% of the gap off on average, which passed our mark. It missed on 3d metals on a site, on interstitials and in Ge. On 98 measured levels DD-RSH-CAM was 16% of the gap off on average, which passed our mark. It missed on 3d metals on a site, on interstitials, in Ge, on single acceptors, on interstitial hydrogen and on 3d metals. The tests of the method as it's run here weren't blind: the calculation, and our rules for which values count, were refined after results on those cases had been seen, though nothing was fitted to them. In earlier blind tests against measurement, all three passed our mark on hydrogen and missed it on single donors, and r²SCAN passed it on 3d metals and missed it on single acceptors. A level in the gap is never negative, so the tally of signs says nothing here."], "members": [{"member": "SiC (F-43m)", "note": "None is counted, though there may be one, in r²SCAN and HSE06.", "DD-RSH-CAM": 2.42}, {"member": "SiC (P6_3mc)", "r²SCAN": 2.27, "HSE06": 2.17, "DD-RSH-CAM": 2.33}, {"member": "C (Fd-3m)", "r²SCAN": 2.51, "HSE06": 2.39, "DD-RSH-CAM": 2.59}], "agreement": {"margin": 0.05, "all methods": {"on_each_member's_sign": {"agree": 2, "disagree": 0}, "on_each_pair's_order": {"agree": 1, "disagree": 0}}, "r²SCAN against DD-RSH-CAM": {"on_each_member's_sign": {"agree": 2, "disagree": 0}, "on_each_pair's_order": {"agree": 1, "disagree": 0}, "mean_difference": -0.07, "mean_absolute_difference_as_percent_of_the_mean_size": 2.8, "mean_absolute_difference_in_changes_between_members_as_percent_of_their_mean_size": 7.7}, "HSE06 against DD-RSH-CAM": {"on_each_member's_sign": {"agree": 2, "disagree": 0}, "on_each_pair's_order": {"agree": 1, "disagree": 0}, "mean_difference": -0.18, "mean_absolute_difference_as_percent_of_the_mean_size": 7.3, "mean_absolute_difference_in_changes_between_members_as_percent_of_their_mean_size": 15.4}}}, {"quantity": "formation energy from the elements at 0 K, with the Fermi level in mid-gap, in eV", "methods_and_checks": ["The guest comes from its element at 0 K, and any atom that it replaces returns to its own, so no compound limits their chemical potentials. The Fermi level is in the middle of HSE06's gap, and each method has its own lowest charge there. The elements have r²SCAN's structures and magnetic orders in each method, but for weak moments and moves worth under 0.05 eV, and any change that r²SCAN found in a larger supercell is added in each. Unless it's noted otherwise, the r²SCAN and rev-vdW-DF2 values are VASP's, shifted by our DFT code's difference from it on single points in r²SCAN. The HSE06 value comes from the same code and supercells as its levels, with no dispersion forces. The rev-vdW-DF2 value comes from single points in VASP on r²SCAN's structures and spins, at each charge within 0.5 eV of the lowest in r²SCAN. HSE06's and rev-vdW-DF2's formation energies haven't been checked against measurements."], "members": [{"member": "SiC (P6_3mc)", "note": "The charge in mid-gap is +2 in r²SCAN, +1 in HSE06, +1 in rev-vdW-DF2.", "r²SCAN": 5.97, "HSE06": 6.04, "rev-vdW-DF2": 5.58}, {"member": "C (Fd-3m)", "r²SCAN": 7.95, "HSE06": 8.38, "rev-vdW-DF2": 7.88}], "agreement": {"margin": 0.1, "all methods": {"on_each_member's_sign": {"agree": 2, "disagree": 0}, "on_each_pair's_order": {"agree": 1, "disagree": 0}}, "HSE06 against r²SCAN": {"on_each_member's_sign": {"agree": 2, "disagree": 0}, "on_each_pair's_order": {"agree": 1, "disagree": 0}, "mean_difference": 0.25, "mean_absolute_difference_as_percent_of_the_mean_size": 3.6, "mean_absolute_difference_in_changes_between_members_as_percent_of_their_mean_size": 18.2}, "rev-vdW-DF2 against r²SCAN": {"on_each_member's_sign": {"agree": 2, "disagree": 0}, "on_each_pair's_order": {"agree": 1, "disagree": 0}, "mean_difference": -0.23, "mean_absolute_difference_as_percent_of_the_mean_size": 3.3, "mean_absolute_difference_in_changes_between_members_as_percent_of_their_mean_size": 16.2}}}]}